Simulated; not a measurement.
{"formula": "Rb2KInSb2", "space_group": "Ibam", "property": "relaxed structure and formation energy", "method": {"name": "r²SCAN+rVV10", "program": "dft"}, "notes": ["A learned potential took the relaxation's first steps, and DFT finished it. No distortion of lower symmetry was looked for, except any that an order of spins or orbitals brings, so the crystal may be unstable against one.", "The values with spin–orbit coupling rest on a further run, with no atom moved. All the others leave it out.", "The hull is built from a list of measured and predicted phases of these elements, in the same method. Most of those were relaxed by a learned potential and then loosely by DFT, which in a few left the potential's cell as it was.", "The formation energy is relative to bcc Rb, bcc K, fcc In and rhombohedral Sb.", "Our list of phases has no other structure of this formula, so none was compared.", "Without spin–orbit coupling, a narrow gap in r²SCAN+rVV10 of a compound of Sb, Te, Hg or Tl can be too wide as well as too narrow.", "With spin–orbit coupling a gap in r²SCAN+rVV10 is usually too narrow, so it needn't be nearer the real one than the gap without."], "structure": {"cell": {"a": 7.94, "b": 16.108, "c": 7.497}, "sites": [["Rb", "8j", 0.2389, 0.3284, 0], ["K", "4a", 0, 0, 0.25], ["In", "4b", 0.5, 0, 0.25], ["Sb", "8j", 0.1971, 0.5998, 0]], "relaxed_in": "r²SCAN+rVV10", "before_relaxation": {"source": "a calculated one from the Open Quantum Materials Database", "space_group": "Ibam", "cell": {"a": 8.233, "b": 16.293, "c": 7.626}, "sites": [["Rb", "8j", 0.2197, 0.3256, 0], ["K", "4a", 0, 0, 0.25], ["In", "4b", 0.5, 0, 0.25], ["Sb", "8j", 0.1972, 0.5975, 0]]}}, "values": {"formation_energy_eV_per_atom": -0.582, "energy_above_hull_meV_per_atom": 0, "cohesive_energy_eV_per_atom": 2.39, "band_gap_eV": 1.15, "gap_is_direct": false, "least_direct_gap_eV": 1.18, "density_g_per_cm3": 3.94, "volume_Å3_per_atom": 39.95, "magnetic_order": "none", "formation_energy_with_spin_orbit_eV_per_atom": -0.584, "band_gap_with_spin_orbit_eV": 1.05, "least_direct_gap_with_spin_orbit_eV": 1.05, "dimensions_of_bonding": 3, "is_polar": false, "nearest_neighbours_Å": {"In–Sb": 2.92, "K–Sb": 3.45, "Rb–Sb": 3.65}, "neighbours": {"Rb": "5 Sb at 3.65 to 4.38 Å, 2 In at 3.84 Å, 2 K at 3.93 Å and 4 Rb (2 at 4.52 and 2 at 4.71 Å) [1 more Sb at 4.62 Å]", "K": "4 Sb at 3.45 Å, 2 K at 3.75 Å, 4 Rb at 3.93 Å and 2 In at 3.97 Å", "In": "4 Sb at 2.92 Å, 2 In at 3.75 Å, 4 Rb at 3.84 Å and 2 K at 3.97 Å", "Sb": "2 In at 2.92 Å (80° apart), 2 K at 3.45 Å and 4 Rb (1 at 3.65, 1 at 3.72 and 2 at 3.94 Å) [1 more Rb at 4.38 Å]"}, "lowest_mixture_of_other_formulas": [{"formula": "Rb3InSb2", "space_group": "Ibam", "share_of_atoms": 0.667, "formation_energy_eV_per_atom": -0.56, "structure_is_from": "OQMD"}, {"formula": "K3InSb2", "space_group": "Ibam", "share_of_atoms": 0.333, "formation_energy_eV_per_atom": -0.564, "structure_is_by_analogy": true}], "energy_above_that_mixture_meV_per_atom": -21}, "notes_on_the_results": {"notes": ["No moments survive from a start with parallel spins.", "The band gap is indirect, from a point near k = (0, 0.5, 0) to Γ. At their nearest, the two edges' k-points lie 0.20 Å⁻¹ apart. The least direct gap lies at Γ. Here k is in the reciprocal axes of the conventional cell."], "on_the_method": {"known_error": "On compounds with a large volume per atom in our tests, it missed measured formation enthalpies by 0.06 eV per atom and volumes by 1.7% on average. Its competing phases and elements may have used any of our builds. Put on one zero, their energies agreed within 0.13 meV per atom in nine of ten, but about one magnetic run in fifty ended in another state."}}, "run_times": {"relaxation_and_ground_state": ["The learned potential PET-MAD, first guess at the structure, which DFT may not use (12 atoms): 12 s on 4 vCPUs (AMD EPYC).", "r²SCAN+rVV10 single point, 2 runs (12 atoms, 16 k-points): 13 s and 37 s (spin-polarised) on 4 vCPUs (Intel Xeon).", "r²SCAN+rVV10 relaxation (12 atoms, 16 k-points, 7 steps): 27 s on 4 vCPUs (Intel Xeon).", "r²SCAN+rVV10 relaxation (12 atoms, 75 k-points, 2 steps): 7 s on 16 vCPUs (AMD EPYC).", "r²SCAN+rVV10 single point with band energies, 2 runs (12 atoms, 3×3×3 k-mesh): 5 s (bands at 21 k-points) and 8 s (bands at 46 k-points) on 16 vCPUs (AMD EPYC).", "r²SCAN+rVV10 single point with band energies (12 atoms, 3×3×3 k-mesh, bands at 13 k-points): 26 s on 4 vCPUs (Intel Xeon).", "r²SCAN+rVV10+SOC single point with band energies, 2 runs (12 atoms, 16 k-points): 11 s (with a search for the band edges over many further k-points) and 12 s (bands at 11 k-points) on 16 vCPUs (AMD EPYC).", "Together these used 19 vCPU-minutes."]}}